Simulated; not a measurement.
{"formula": "PbNiIO6", "space_group": "P312", "property": "band gap", "method": {"name": "HSE06, without phonons or spin–orbit coupling, but for the values that name the coupling", "program": "dft", "known_error": "In our tests on 44 magnetic insulators of 3d metals, HSE06 missed the measured gap, mostly an edge of absorption, by 0.7 eV on average, and was usually too wide."}, "notes": ["The least direct gap is taken within one spin.", "HSE06's band edges were sought on its k-mesh, at points where the ground state's bands lie at or near their edges, and where its own levels pointed to a narrower gap. So a place that symmetry doesn't fix is usually taken from those bands, and is only rough.", "HSE06 can hold up moments and open a false gap in a compound that is really a metal, as many with one d electron or a mixed valence are.", "That is with the moments along c, and is only an estimate, since a magnet's band edges may be other states in the two methods.", "Coordinates of k are in the reciprocal axes of the conventional cell.", "The remaining notes are on the crystal's structure and ground state.", "r²SCAN can choose the wrong magnetic order, or give one to a crystal that really has none."], "caution": "The crystal's structure or ground state is in some doubt; see the notes after the results.", "values": {"band_gap_eV": 1.7, "gap_type": "indirect", "valence_top_at": "M", "conduction_bottom_at": "near k = (0.33, 0, 0)", "least_direct_gap_eV": 1.74, "least_direct_gap_at": "M", "band_gap_with_spin_orbit_eV": 1.68}, "structure": {"cell": {"a": 5.096, "c": 5.434}, "sites": [["Pb", "1a", 0, 0, 0], ["Ni", "1d", "1/3", "2/3", 0.5], ["I", "1f", "2/3", "1/3", 0.5], ["O", "6l", 0.3814, 0.0087, 0.6968]], "relaxed_in": "r²SCAN", "starting_structure": "a calculated one from the Alexandria database"}, "ground_state": {"method": "r²SCAN", "program": "dft", "energy_above_hull_meV_per_atom": 0, "band_gap_eV": 0.5, "band_gap_with_spin_orbit_eV": 0.48, "magnetic_order": "ferromagnetic"}, "notes_on_the_results": {"notes": ["At their nearest, the two edges' k-points lie 0.24 Å⁻¹ apart.", "Both edges belong to the majority spin.", "The gap with spin–orbit coupling is HSE06's, less the 0.02 eV that the coupling takes from the gap in r²SCAN on this structure.", "The coupling changes the ground state's gap by at most a third, and on average narrows its direct gaps by under a third of the least one, so the bands are taken not to be inverted by it.", "The remaining notes are on the crystal's structure and ground state.", "A distortion to a lower symmetry strains the crystal by up to 2.2% and shifts atoms by up to 0.08 Å, which is averaged out in the structure that is given."]}, "run_times": {"this_property": ["HSE06 single point with band energies (9 atoms, 63 k-points, bands at 8 k-points, spin-polarised): 69 s on 16 vCPUs (Intel Xeon)."]}}